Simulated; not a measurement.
{"material": "amorphous SiO₂/largely crystalline HfO₂ with an oxide layer of 75% Ta and 25% Pr", "family": "dipole layers between amorphous silica and largely crystalline hafnia", "design": {"dopant": "Pr", "codopant": "Ta", "share": 75}, "added_cations_1e14_per_cm2": {"Pr": 1.81, "Ta": 5.44}, "method": "Learned potentials made this structure. NEP89 quenched the two films, and PET-MAD relaxed them, and then, with every mass set to 25 u, melted the middle of the stack at 5000 K, held it at 3200 K for 4.5 ps, cooled it to 1400 K in 9 ps and then to 100 K, and relaxed it. r²SCAN in our DFT code at 500 eV (PAW, Γ point, dipole correction) then relaxed it for up to 12 steps, towards 0.12 eV/Å. Atoms tagged 0 stayed where the potentials put them, and those tagged 2 moved as one body. The undoped stacks' and crystalline oxides' values were calculated beforehand in our DFT code, with the same PAW files. A threshold shift is the vacuum step of a blank, which is the same stack with a layer of HfO₂, less this stack's. The learned potential is poor for open 4f shells, so it melted La in place of Pr, and only the DFT relaxation tells the two apart. There Pr is trivalent, with its 4f electrons held in the core, so their levels are left out of the gap.", "check_against_measurements": "This method missed its check: for six elements, differences between mean shifts were 0.32 V off, where 0.25 was allowed and predicting no change gives 0.44. That supports a large change's direction, and not its size. The other quantities are unchecked. No measured shift was compared for Pr.", "limits": "There is no silicon channel, gate metal or fixed charge, and the layer was put at the interface by hand. The potentials have no explicit long-range electrostatics. PET-MAD's energies favour large dipoles more than r²SCAN's do, so it probably exaggerates differences between layers. The slab's free faces can set its gap. The melt's height is fixed by an assumed volume for each oxide, which the added thickness mostly repeats.", "note": "This is one small glass. Its step scatters from glass to glass by 0.6 to 1.2 V, depending on the layer, so only the mean of many is a prediction. A state's shares are as our DFT code divides it among the atoms, and another division would give other shares.", "caution": "Some of these results are doubtful; see the notes after them.", "zero_of_the_shifts": "The blank only adds HfO₂ to HfO₂, which should shift nothing, yet its vacuum step lies 0.26 ± 0.05 V from that of the stack with no layer, for an unknown cause. So the zero of these shifts is unsure by about that much, and those from the blank were mostly more negative than the measured ones. This layer's mean shift is negative from the blank and positive from the stack with no layer, so the calculation doesn't show which way it moves a threshold.", "threshold_shift_of_all_cells_V": {"mean": -0.26, "standard_error": 0.074, "cells": 127, "mean_from_the_stack_with_no_layer": 0.009}, "r2SCAN": {"vacuum_step_hafnia_less_silica_eV": -1.307, "slab_gap_eV": 4.025, "highest_filled_state_shares": {"O": 0.95, "Si": 0.0, "Hf": 0.05, "Ta": 0.0, "Pr": 0.0}, "lowest_empty_state_shares": {"O": 0.33, "Si": 0.0, "Hf": 0.01, "Ta": 0.65, "Pr": 0.0}, "threshold_shift_V": -0.286, "largest_force_left_eV_per_angstrom": 0.561, "dopants": {"Pr": {"effective_coordination_number": 4.99, "oxygen_bond_angstrom": 2.397, "share_of_its_oxygens_on_Si": 0.17, "share_of_its_oxygens_on_Hf": 0.58}, "Ta": {"effective_coordination_number": 4.58, "oxygen_bond_angstrom": 1.907, "share_of_its_oxygens_on_Si": 0.17, "share_of_its_oxygens_on_Hf": 0.48}}, "Si_O_Si_bridges": 43, "oxygens_on_one_Si": 10, "O_O_bonds": 0}, "structure_from_the_learned_potentials": {"cell_angstrom": [10.5, 10.5, 30.0], "elements": "O O O Si O Si O Si O O O Si Si O Si O Si O O Si O O O Si Si O O O Si Si O Si O Si O Si O Si O Si O O Si O Si O O O O Si O O O O O O O O O O Si O Si O Si O O O O O Si O O O O O Hf O Hf Hf Hf Hf O O O O Hf O O Hf O O Hf O O Hf O O Hf O O O Hf O O O O Hf O Hf Hf O O O Hf O Hf O Hf O Hf O O Hf O O O O O O O O O O Hf Hf O Hf O Hf O O Hf O O O O O O Ta O O O Ta Pr O Ta O O Pr Ta O O Ta Ta O O O O O", "tags": "00010110010111000001011011011100011010101001101101001010110000110101000111112111221121212222221222112111212122122211121211122221211211212212211211111111111111111111111111", "positions_angstrom": [[5.747, 2.725, 7.773], [1.735, 3.892, 5.804], [0.318, 4.396, 7.951], [6.19, 3.166, 9.236], [6.294, 5.914, 7.633], [5.441, 4.35, 12.874], [2.285, 4.416, 9.944], [0.259, 4.372, 6.323], [9.318, 0.576, 5.542], [8.886, 6.727, 12.525], [5.131, 6.697, 5.537], [0.322, 10.3, 11.085], [0.809, 4.923, 9.42], [3.346, 2.328, 11.121], [8.843, 1.992, 6.203], [10.344, 5.91, 5.92], [7.461, 5.685, 8.735], [9.013, 8.357, 6.182], [1.593, 8.544, 7.906], [5.73, 9.254, 11.724], [6.5, 4.325, 5.582], [5.487, 9.014, 10.106], [1.841, 0.195, 11.517], [5.953, 2.95, 6.184], [1.458, 8.035, 9.427], [4.375, 9.105, 12.534], [3.918, 0.04, 8.769], [10.178, 4.424, 10.458], [10.156, 6.224, 13.469], [4.19, 8.938, 9.154], [9.634, 3.344, 5.713], [9.035, 6.769, 6.384], [1.346, 0.962, 8.575], [3.591, 3.886, 10.725], [5.807, 2.802, 12.573], [6.416, 5.857, 6.003], [0.411, 8.893, 10.322], [2.049, 9.017, 6.424], [6.573, 1.942, 10.188], [10.226, 0.905, 8.606], [7.402, 6.444, 10.174], [4.352, 7.884, 7.876], [3.193, 3.701, 6.532], [0.953, 6.527, 9.399], [7.438, 6.651, 11.796], [0.735, 9.336, 5.566], [2.953, 8.282, 10.035], [6.626, 5.36, 12.406], [9.304, 1.963, 7.772], [6.788, 1.745, 11.793], [8.743, 6.346, 7.957], [9.842, 10.011, 7.879], [0.994, 2.487, 12.304], [4.4, 3.028, 5.619], [6.75, 8.057, 12.167], [3.531, 5.275, 7.013], [4.933, 4.004, 9.828], [4.015, 4.705, 12.102], [7.236, 1.981, 5.868], [2.794, 10.474, 6.531], [9.833, 9.723, 6.279], [7.792, 6.409, 5.429], [2.337, 1.613, 12.156], [8.28, 2.195, 12.216], [3.943, 6.858, 6.639], [9.959, 0.88, 10.199], [7.516, 4.09, 9.052], [9.962, 10.267, 12.448], [2.828, 7.73, 5.826], [3.059, 2.506, 7.654], [2.815, 0.906, 7.884], [6.462, 0.187, 12.051], [5.356, 0.318, 20.524], [7.54, 1.828, 16.102], [6.592, 2.04, 18.467], [2.222, 5.594, 19.748], [0.401, 5.586, 24.141], [4.12, 5.183, 17.511], [9.824, 3.402, 12.081], [0.457, 1.65, 20.197], [2.152, 8.251, 23.036], [7.4, 5.587, 24.141], [8.683, 9.564, 14.845], [0.22, 7.687, 18.785], [7.401, 6.839, 22.557], [4.088, 8.152, 18.888], [9.15, 8.25, 23.039], [3.744, 2.977, 18.856], [7.398, 4.115, 22.753], [5.647, 2.999, 23.043], [0.399, 9.366, 22.753], [9.148, 4.439, 24.568], [7.401, 0.335, 24.147], [7.398, 1.588, 22.565], [6.093, 9.945, 15.48], [0.4, 0.334, 24.147], [5.654, 9.688, 24.568], [2.15, 4.437, 24.57], [2.125, 4.201, 18.164], [2.118, 2.666, 20.992], [7.403, 9.368, 22.75], [4.719, 10.403, 17.974], [7.524, 6.14, 20.443], [7.225, 9.771, 17.672], [5.645, 1.631, 24.519], [9.089, 2.318, 20.719], [2.148, 6.879, 24.508], [0.486, 6.661, 20.483], [5.65, 6.882, 24.51], [3.899, 5.587, 24.139], [5.528, 4.06, 18.782], [3.896, 4.114, 22.75], [9.148, 9.686, 24.571], [9.151, 1.629, 24.519], [2.84, 9.646, 18.173], [7.696, 10.177, 20.093], [5.905, 9.233, 19.399], [2.147, 1.627, 24.521], [9.09, 9.015, 19.115], [5.647, 4.441, 24.565], [3.813, 1.67, 20.432], [2.248, 3.395, 16.25], [10.251, 0.116, 19.139], [2.148, 2.996, 23.046], [0.4, 6.838, 22.555], [3.9, 6.839, 22.555], [2.152, 9.685, 24.566], [5.595, 2.864, 20.864], [9.152, 6.88, 24.513], [9.409, 5.498, 20.504], [2.144, 7.936, 20.963], [0.4, 1.587, 22.564], [0.696, 5.483, 17.318], [5.386, 5.561, 20.111], [9.148, 2.999, 23.044], [3.819, 6.871, 20.422], [3.897, 1.588, 22.563], [5.653, 8.251, 23.036], [3.921, 6.814, 15.238], [3.902, 0.334, 24.146], [3.904, 9.367, 22.752], [9.356, 8.098, 20.912], [7.189, 1.555, 20.458], [0.4, 4.114, 22.753], [7.489, 4.371, 19.357], [5.233, 4.544, 14.471], [5.547, 8.024, 20.982], [9.852, 4.618, 13.595], [9.173, 8.285, 17.032], [6.016, 0.974, 16.698], [1.155, 9.225, 14.473], [2.957, 1.433, 13.636], [4.526, 1.81, 15.925], [5.172, 5.697, 15.974], [2.824, 7.843, 13.468], [2.403, 0.356, 19.713], [0.364, 7.243, 16.813], [0.532, 1.421, 14.975], [2.327, 0.425, 16.734], [8.514, 3.391, 17.541], [10.301, 10.354, 14.283], [1.911, 8.227, 16.901], [6.513, 4.486, 16.992], [7.458, 8.761, 16.06], [2.572, 1.759, 15.505], [7.378, 7.607, 19.116], [1.043, 6.597, 12.777], [10.209, 6.818, 15.023], [0.618, 2.975, 18.695], [6.582, 7.098, 15.962]]}, "structure_after_r2SCAN": {"cell_angstrom": [10.5, 10.5, 30.0], "elements": "O O O Si O Si O Si O O O Si Si O Si O Si O O Si O O O Si Si O O O Si Si O Si O Si O Si O Si O Si O O Si O Si O O O O Si O O O O O O O O O O Si O Si O Si O O O O O Si O O O O O Hf O Hf Hf Hf Hf O O O O Hf O O Hf O O Hf O O Hf O O Hf O O O Hf O O O O Hf O Hf Hf O O O Hf O Hf O Hf O Hf O O Hf O O O O O O O O O O Hf Hf O Hf O Hf O O Hf O O O O O O Ta O O O Ta Pr O Ta O O Pr Ta O O Ta Ta O O O O O", "tags": "00010110010111000001011011011100011010101001101101001010110000110101000111112111221121212222221222112111212122122211121211122221211211212212211211111111111111111111111111", "positions_angstrom": [[5.747, 2.725, 7.773], [1.735, 3.892, 5.804], [0.318, 4.396, 7.951], [6.173, 3.167, 9.24], [6.294, 5.914, 7.633], [5.344, 4.288, 12.866], [2.26, 4.406, 9.914], [0.259, 4.372, 6.323], [9.318, 0.576, 5.542], [8.774, 6.651, 12.492], [5.131, 6.697, 5.537], [0.24, 10.235, 11.065], [0.774, 4.9, 9.429], [3.3, 2.277, 11.051], [8.843, 1.992, 6.203], [10.344, 5.91, 5.92], [7.461, 5.685, 8.735], [9.013, 8.357, 6.182], [1.593, 8.544, 7.906], [5.572, 9.153, 11.757], [6.5, 4.325, 5.582], [5.429, 8.962, 10.121], [1.741, 0.161, 11.49], [5.953, 2.95, 6.184], [1.422, 8.007, 9.408], [4.228, 8.821, 12.525], [3.918, 0.04, 8.769], [10.128, 4.349, 10.414], [9.98, 5.957, 13.362], [4.151, 8.927, 9.155], [9.634, 3.344, 5.713], [9.035, 6.769, 6.384], [1.346, 0.962, 8.575], [3.544, 3.847, 10.699], [5.734, 2.77, 12.521], [6.416, 5.857, 6.003], [0.342, 8.864, 10.249], [2.049, 9.017, 6.424], [6.498, 1.9, 10.157], [10.226, 0.905, 8.606], [7.319, 6.433, 10.164], [4.352, 7.884, 7.876], [3.193, 3.701, 6.532], [0.905, 6.505, 9.403], [7.327, 6.616, 11.786], [0.735, 9.336, 5.566], [2.91, 8.252, 10.017], [6.463, 5.361, 12.401], [9.304, 1.963, 7.772], [6.652, 1.646, 11.764], [8.743, 6.346, 7.957], [9.842, 10.011, 7.879], [0.983, 2.491, 12.257], [4.4, 3.028, 5.619], [6.696, 8.04, 12.183], [3.531, 5.275, 7.013], [4.911, 4.002, 9.838], [3.911, 4.654, 12.104], [7.236, 1.981, 5.868], [2.794, 10.474, 6.531], [9.833, 9.723, 6.279], [7.792, 6.409, 5.429], [2.286, 1.57, 12.1], [8.17, 1.984, 12.162], [3.943, 6.858, 6.639], [9.94, 0.894, 10.198], [7.516, 4.09, 9.052], [9.784, 10.072, 12.347], [2.828, 7.73, 5.826], [3.059, 2.506, 7.654], [2.815, 0.906, 7.884], [6.177, 0.142, 12.071], [4.699, -0.243, 20.412], [7.24, 1.585, 16.289], [5.957, 1.567, 18.485], [1.597, 5.066, 19.67], [-0.303, 4.953, 24.066], [3.602, 4.678, 17.434], [9.725, 3.171, 11.926], [-0.184, 1.074, 20.102], [1.448, 7.618, 22.961], [6.696, 4.954, 24.066], [8.624, 9.212, 14.925], [-0.295, 7.26, 18.779], [6.697, 6.206, 22.482], [3.46, 7.652, 18.814], [8.446, 7.617, 22.964], [3.107, 2.501, 18.837], [6.694, 3.482, 22.678], [4.943, 2.366, 22.968], [-0.305, 8.733, 22.678], [8.444, 3.806, 24.493], [6.697, -0.298, 24.072], [6.694, 0.956, 22.49], [5.875, 9.724, 15.281], [-0.304, -0.299, 24.072], [4.95, 9.055, 24.494], [1.446, 3.804, 24.496], [1.572, 3.684, 18.085], [1.442, 2.05, 20.933], [6.699, 8.735, 22.675], [4.336, 9.801, 17.76], [6.858, 5.708, 20.353], [6.9, 9.372, 17.532], [4.941, 0.998, 24.444], [8.451, 1.776, 20.568], [1.444, 6.246, 24.434], [-0.144, 6.1, 20.364], [4.946, 6.249, 24.436], [3.195, 4.954, 24.064], [4.925, 3.555, 18.752], [3.192, 3.481, 22.676], [8.444, 9.053, 24.496], [8.447, 0.996, 24.444], [2.406, 9.183, 17.927], [7.06, 9.619, 20.004], [5.3, 8.689, 19.273], [1.443, 0.994, 24.447], [8.466, 8.451, 19.02], [4.943, 3.808, 24.49], [3.163, 1.119, 20.362], [1.791, 2.976, 16.185], [9.623, -0.464, 19.094], [1.444, 2.364, 22.971], [-0.304, 6.206, 22.481], [3.196, 6.206, 22.481], [1.448, 9.052, 24.491], [4.885, 2.269, 20.836], [8.448, 6.247, 24.438], [8.781, 5.006, 19.827], [1.463, 7.371, 20.908], [-0.304, 0.954, 22.489], [0.034, 4.943, 17.304], [4.72, 5.079, 20.045], [8.444, 2.366, 22.97], [3.169, 6.37, 20.338], [3.193, 0.955, 22.489], [4.949, 7.618, 22.962], [3.547, 6.473, 15.33], [3.198, -0.299, 24.072], [3.2, 8.734, 22.678], [8.549, 7.37, 20.824], [6.509, 0.987, 20.388], [-0.304, 3.481, 22.679], [6.742, 3.778, 19.67], [5.099, 4.386, 14.463], [4.918, 7.476, 20.899], [9.562, 4.382, 13.406], [8.619, 7.628, 17.011], [5.757, 0.628, 16.668], [1.109, 8.828, 14.18], [2.939, 1.367, 13.557], [4.251, 1.567, 16.004], [4.841, 5.378, 16.051], [2.737, 7.373, 13.398], [1.835, -0.138, 19.438], [-0.162, 6.742, 16.797], [0.41, 1.03, 14.729], [2.075, -0.051, 16.438], [8.214, 3.241, 18.026], [10.214, 9.927, 14.163], [1.342, 7.789, 16.823], [6.109, 4.286, 17.194], [7.119, 8.46, 15.867], [2.368, 1.434, 15.395], [6.678, 7.1, 18.953], [0.896, 6.24, 12.699], [9.965, 6.474, 14.934], [0.025, 2.453, 18.635], [6.199, 6.815, 15.83]]}, "notes_on_the_results": {"known_limit": "Where our DFT code holds a lanthanide's 4f shell in the core, it uses pslibrary's PAW files with an added f projector. That projector was set by agreement with VASP, so a repeat in VASP isn't wholly independent. "}, "run_times": ["melt and quench of 2 cells with the learned potential PET-MAD, 64 runs (170 atoms): 3,091 to 5,997 s each on 4 vCPUs (AMD EPYC, Intel Xeon).", "r²SCAN relaxation in our DFT code, 128 runs (170 atoms): 136 to 836 s each on 16 vCPUs (AMD EPYC, Intel Xeon).", "HSE06 single point in our DFT code, 4 runs (170 atoms): 491 to 578 s each on 16 vCPUs (AMD EPYC)."]}